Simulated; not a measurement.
{"series": "Scattering at the faces of Ni5Al3 (space group Cmmm), flat and bare", "what_changes": "the face", "about": "These values are gathered from the members' own records, and the series may have further members that aren't given here. A pair of members is compared in the methods that have both. The methods disagree on it if two put it in opposite orders, each by more than any stated margin, and it's otherwise too close to tell if one is within that margin. Signs are counted likewise. A percentage is null where the mean size is within the margin. Agreement between methods doesn't show that they're right.", "quantities": [{"quantity": "drift_lost", "methods_and_checks": ["Plane-wave PAW DFT in the DFT code gave the probabilities with which the face reflects each Bloch state at the Fermi level of a half-infinite crystal into each other one. Boltzmann's equation then gave what that costs a current along the face, with the crystal's own band velocities and one mean free path for all states. Nothing is fitted. Each face is flat, and was relaxed in r²SCAN in its smallest repeat. All methods share those structures. Faces and their endings were chosen by their geometry, and not by their energies. drift_lost is 0 for a face that keeps every electron's velocity along it, and 1 for a diffuse one, and it passes 1 where electrons are turned back. One minus it is the specularity that gives a thick film the same resistivity under Fuchs' boundary condition on this crystal's own Fermi surface. That isn't the one that the free-electron formula would fit, nor the share that keeps its wavevector. The added resistivity times the thickness is for one such face on a film that is much thicker than the mean free path, and doesn't depend on that path. Both are means over the current's directions in the face, unless one is named. A point defect's cross-section is the rise in drift_lost over the flat bare face's, times the area for each defect. The atoms are frozen. Left out are roughness on scales beyond the cell, any conduction by surface states or by a covering layer itself, collisions while an electron lingers at the face, and a thin film's own quantised bands. This method missed its lab check. The main method differed from 14 measured rises in resistivity of thin single-crystal films, of 6 elemental metals, by a factor of 1.8 on average (all too low), with a guessed roughness or cover and the other face diffuse. In the one magnet it was over fourfold too low. It differed from 12 measured effects of covering or roughening a face by a factor of 2.0 on average, and on differences between one metal's covers did hardly better than predicting none. Nearly all of those measurements are from one laboratory. No compound has a firm check. Earlier calculations of scattering at faces missed too. For adsorbates in eight small cells, a cutoff of 570 eV, a thicker slab and a denser self-consistent mesh each moved drift_lost by at most 1.5%, four times the summed k-points by at most 3% (but one bare face's by 7%), and a deeper and finer relaxation by at most 6%. Cells 1.5 times as wide moved it by at most 3% for four rough faces and by +13% for an oxidised one, and raised four lone adsorbates' cross-sections by 0 to 23%. A smearing of 0.2 eV can itself change a face's reflections. Quantum wave packets, in tight-binding models fitted to DFT, were run on wide unrelaxed films 4 to 10 nm thick, with a lifetime of 15 fs. Their rise over the bulk's resistivity was the following multiple of this model's for the same finite film: 1.07 to 1.4 for rough Cu(111) and Cu(100), 1.4 to 1.6 for rough Rh(111), 1.6 to 2.4 for rough Mo(100), 0.8 to 0.9 for flat Cu(111), 1.2 to 1.3 for flat Rh(111), and 1.6 to 1.9 for flat Mo(100). On flat Cu(100) they gave a rise of 2 to 4%, where this model gives under 0.5%."], "members": [{"member": "Ni5Al3(110), ending in Al and Ni", "r²SCAN": 0.915, "PBEsol": 0.899, "LAK": 0.937}, {"member": "Ni5Al3(001), ending in Al and Ni that lies 1.86 Å above the next layer, of Al and Ni (cut 1)", "note": "Its values are averaged over the thermal window at 300 K, and aren't the Fermi level's alone. With one lifetime in place of one path, its drift_lost in r²SCAN is 0.28.", "r²SCAN": 0.303, "PBEsol": 0.293, "LAK": 0.302}], "agreement": {"margin": 0.02, "all methods": {"on_each_member's_sign": {"agree": 2, "disagree": 0}, "on_each_pair's_order": {"agree": 1, "disagree": 0}}, "PBEsol against r²SCAN": {"on_each_member's_sign": {"agree": 2, "disagree": 0}, "on_each_pair's_order": {"agree": 1, "disagree": 0}, "mean_difference": -0.013, "mean_absolute_difference_as_percent_of_the_mean_size": 2.1, "mean_absolute_difference_in_changes_between_members_as_percent_of_their_mean_size": 1.0}, "LAK against r²SCAN": {"on_each_member's_sign": {"agree": 2, "disagree": 0}, "on_each_pair's_order": {"agree": 1, "disagree": 0}, "mean_difference": 0.0105, "mean_absolute_difference_as_percent_of_the_mean_size": 1.9, "mean_absolute_difference_in_changes_between_members_as_percent_of_their_mean_size": 3.8}}}, {"quantity": "one face's added resistivity times the film's thickness, in µΩ cm nm", "methods_and_checks": ["Plane-wave PAW DFT in the DFT code gave the probabilities with which the face reflects each Bloch state at the Fermi level of a half-infinite crystal into each other one. Boltzmann's equation then gave what that costs a current along the face, with the crystal's own band velocities and one mean free path for all states. Nothing is fitted. Each face is flat, and was relaxed in r²SCAN in its smallest repeat. All methods share those structures. Faces and their endings were chosen by their geometry, and not by their energies. drift_lost is 0 for a face that keeps every electron's velocity along it, and 1 for a diffuse one, and it passes 1 where electrons are turned back. One minus it is the specularity that gives a thick film the same resistivity under Fuchs' boundary condition on this crystal's own Fermi surface. That isn't the one that the free-electron formula would fit, nor the share that keeps its wavevector. The added resistivity times the thickness is for one such face on a film that is much thicker than the mean free path, and doesn't depend on that path. Both are means over the current's directions in the face, unless one is named. A point defect's cross-section is the rise in drift_lost over the flat bare face's, times the area for each defect. The atoms are frozen. Left out are roughness on scales beyond the cell, any conduction by surface states or by a covering layer itself, collisions while an electron lingers at the face, and a thin film's own quantised bands. This method missed its lab check. The main method differed from 14 measured rises in resistivity of thin single-crystal films, of 6 elemental metals, by a factor of 1.8 on average (all too low), with a guessed roughness or cover and the other face diffuse. In the one magnet it was over fourfold too low. It differed from 12 measured effects of covering or roughening a face by a factor of 2.0 on average, and on differences between one metal's covers did hardly better than predicting none. Nearly all of those measurements are from one laboratory. No compound has a firm check. Earlier calculations of scattering at faces missed too. For adsorbates in eight small cells, a cutoff of 570 eV, a thicker slab and a denser self-consistent mesh each moved drift_lost by at most 1.5%, four times the summed k-points by at most 3% (but one bare face's by 7%), and a deeper and finer relaxation by at most 6%. Cells 1.5 times as wide moved it by at most 3% for four rough faces and by +13% for an oxidised one, and raised four lone adsorbates' cross-sections by 0 to 23%. A smearing of 0.2 eV can itself change a face's reflections. Quantum wave packets, in tight-binding models fitted to DFT, were run on wide unrelaxed films 4 to 10 nm thick, with a lifetime of 15 fs. Their rise over the bulk's resistivity was the following multiple of this model's for the same finite film: 1.07 to 1.4 for rough Cu(111) and Cu(100), 1.4 to 1.6 for rough Rh(111), 1.6 to 2.4 for rough Mo(100), 0.8 to 0.9 for flat Cu(111), 1.2 to 1.3 for flat Rh(111), and 1.6 to 1.9 for flat Mo(100). On flat Cu(100) they gave a rise of 2 to 4%, where this model gives under 0.5%."], "members": [{"member": "Ni5Al3(110), ending in Al and Ni", "r²SCAN": 21.87, "PBEsol": 20.93, "LAK": 23.53}, {"member": "Ni5Al3(001), ending in Al and Ni that lies 1.86 Å above the next layer, of Al and Ni (cut 1)", "note": "Its values are averaged over the thermal window at 300 K, and aren't the Fermi level's alone. With one lifetime in place of one path, its drift_lost in r²SCAN is 0.28.", "r²SCAN": 8.84, "PBEsol": 8.39, "LAK": 9.03}], "agreement": {"margin": 0.3, "all methods": {"on_each_member's_sign": {"agree": 2, "disagree": 0}, "on_each_pair's_order": {"agree": 1, "disagree": 0}}, "PBEsol against r²SCAN": {"on_each_member's_sign": {"agree": 2, "disagree": 0}, "on_each_pair's_order": {"agree": 1, "disagree": 0}, "mean_difference": -0.695, "mean_absolute_difference_as_percent_of_the_mean_size": 4.5, "mean_absolute_difference_in_changes_between_members_as_percent_of_their_mean_size": 3.8}, "LAK against r²SCAN": {"on_each_member's_sign": {"agree": 2, "disagree": 0}, "on_each_pair's_order": {"agree": 1, "disagree": 0}, "mean_difference": 0.925, "mean_absolute_difference_as_percent_of_the_mean_size": 6.0, "mean_absolute_difference_in_changes_between_members_as_percent_of_their_mean_size": 11.3}}}]}